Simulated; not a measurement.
{"formula": "Sr2InGa7", "space_group": "P-4m2", "property": "surface energy and work function", "of": {"face": "(0 0 1)", "terminations": ["Sr, with Ga at 1.24 Å and 2 Ga at 2.62 Å beneath it as cut", "Ga, with InGa at 1.54 Å beneath it as cut"]}, "method": {"name": "r²SCAN on a slab", "program": "dft", "known_error": "In our r²SCAN tests, work functions were 0.2 eV too low on average and up to 0.7 (37 faces of 16 crystals), and five elements' mean surface energies within 21% of measurement; compounds' are untested."}, "notes": ["The surface stress is rough: in our test on one face of a metal, it went from 0.8 to 1.9 N/m with the mesh and the thickness.", "The cut breaks 29.7 Sr–Ga (3.42 to 3.59 Å), 9.9 Sr–In (3.59 Å) and 4.9 Ga–Ga (2.50 Å) bonds per nm², for the two new faces together.", "The slab's two sides differ, so its energy and stress are their means, and any pair of numbers is in the order of the terminations.", "The slab is bare and stoichiometric. A learned potential (PET-OMat) chose its cut and starting positions, from which r²SCAN relaxed it, with its middle held. A reconstruction may have been missed, and no other thickness was tried."], "values": {"mean_surface_energy_J_per_m2": 1.0, "work_function_eV": [2.37, 4.35], "mean_tensile_surface_stress_averaged_over_directions_N_per_m": 0.6, "outer_atoms_move_out_from_slab_middle_A": [{"Sr": -0.25}, {"Ga": 0.05}]}, "structure": {"cell": {"a": 4.496, "c": 10.843}, "sites": [["Sr", "2g", 0, 0.5, 0.258], ["In", "1a", 0, 0, 0], ["Ga", "1b", 0.5, 0.5, 0], ["Ga", "1c", 0.5, 0.5, 0.5], ["Ga", "1d", 0, 0, 0.5], ["Ga", "2g", 0, 0.5, 0.6275], ["Ga", "2g", 0, 0.5, 0.8582]], "relaxed_in": "r²SCAN", "starting_structure": "a calculated one from the Alexandria database", "slab": {"atoms": 10, "thickness_A": 10.8, "surface_cell": {"a": 4.5, "b": 4.5, "gamma": 90.0}}}, "ground_state": {"method": "r²SCAN", "program": "dft", "energy_above_hull_meV_per_atom": 12, "magnetic_order": "none"}, "notes_on_the_results": {"notes": ["Another cut of this face gives 0.96 J/m², as the mean of its two sides."]}, "run_times": {"this_property": ["The learned potential PET-OMat, first guess at the structure, which DFT may not use (10 atoms): 9 s on 4 vCPUs (AMD EPYC).", "The learned potential PET-OMat, screening and relaxations of candidate slabs, 3 runs (at most 112 atoms): from 28 s (1 face) to 4.8 min (13 faces) on 16 vCPUs, summing to 6.1 min.", "r²SCAN relaxation in a fixed cell, 4 runs (cell with vacuum): from 19 s (10 atoms, 81 k-points, 7 steps) to 54 s (40 atoms, 18 k-points, 5 steps) on 16 vCPUs, summing to 2.5 min.", "r²SCAN single point, 7 runs: from 15 s (10 atoms, 1,014 k-points) to 94 s (30 atoms, 65 k-points, cell with vacuum) on 16 vCPUs, summing to 5.0 min.", "r²SCAN single point (10 atoms, 169 k-points, cell with vacuum): 45 s on 4 vCPUs (Intel Xeon).", "Together these used 3.7 vCPU-hours.", "These runs were for 4 cuts of its faces together."]}}